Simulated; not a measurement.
{"material": "amorphous Mg₀.₆Lu₀.₄O₁.₀₃N₀.₁₁ on Ge", "family": "amorphous insulators on silicon, germanium and other cubic channels", "design": {"channel": "Ge", "host": "Mg", "guest": "Lu", "share": 0.4, "nitrogen": 0.1}, "what": "one periodic stack of amorphous Mg₀.₆Lu₀.₄O₁.₀₃N₀.₁₁ and Ge(001), with two interfaces", "formula": "Lu27Mg40Ge88N9O83", "method": "A stack is periodic, with two abrupt interfaces on Ge(001), and has no native oxide, interlayer, hydrogen or fixed charge. The insulator has just enough extra anions to take the electrons of the faces' cut bonds. The insulator was melted and quenched between the faces by the learned potential PET-MAD, with every mass set to 25 u, under restraints that keep the channel whole, its back bonds free of anions, the anions apart and the film unpolarised. Then r²SCAN relaxed it for up to about eight steps at one k-point, with the channel's inner planes held, and lined up the two sides by the potentials at their atoms. The insulator's edges are medians over 6 cells of the glass alone, which PET-MAD quenched and r²SCAN relaxed. They are from PBE0 with 1/ε∞ of exact exchange, in one snapshot of PET-MAD's zero-point and 300 K vibrations. The channel's edges are HSE06's at r²SCAN's lattice, with the valence edge raised as spin–orbit coupling raises r²SCAN's. The code is our DFT code, but for the channel's lattice and spin–orbit shift and the glass's ε∞, which are VASP's.", "check_against_measurements": {"summary": "This method failed its check, against internal photoemission from one group on 12 channels and photoemission from seven groups on silicon. Between channels, a change in the insulator's conduction edge over the channel's valence edge was 0.68 eV off (root mean square), where 0.5 was allowed and predicting no change gives 0.70. A change of insulator was 0.69 eV off for electrons, against 0.64, and 0.87 for holes, against 0.92. Without silica, both were about twice as far off as predicting no change. Against internal photoemission, the conduction edges of insulators other than silica lay 0.5 eV too low on silicon, on average, and 0.5 eV too high on germanium. Barriers for holes were 0.7 eV too high on average, and Al₂O₃'s and HfO₂'s on silicon 0.9 to 2.3 eV too high. Nine of the alloy channels weren't compared, SiGe among them. The channel's gap, which the barrier for electrons subtracts, is unchecked, as are the density, the permittivity and the bonds.", "properties": {}}, "caveats": ["The potential feels no long-range field, and it sets where the ions near the interface end up, and so the interface's dipole. Melting eight pairs again in r²SCAN moved their mean barriers by up to 0.7 eV, and the standard errors leave that out.", "A stack has a gap if r²SCAN gives it over 0.3 eV at its one k-point. The others are averaged in, and the mean is unsound if they are the majority.", "By our own rule, a cell is partly crystallised if its cations' strongest Bragg peak is over half a perfect crystal's. Glassy ones have 0.15 to 0.4 of it, and some lie between.", "The hybrid's gaps of these glasses can miss those of real films by about 2 eV either way. Silica's is 9.9 eV against a measured 8.9 (Afanas'ev and Stesmans, 2000)."], "this_stack": {"electron_barrier_ev": 2.416, "hole_barrier_ev": 1.526, "r2scan_gap_at_one_k_point_ev": 0.021}, "mean_of_all_stacks": {"electron_barrier_ev": 2.326, "hole_barrier_ev": 1.612, "percent_with_a_gap": 50.0}, "partly_crystallised": false, "strongest_bragg_peak_of_the_cations": 0.18, "mean_atom_of_the_channel_faces": {"bonds_to_insulator_anions": 1.812, "bonds_to_insulator_cations": 0.25, "bonds_along_the_face": 0.125, "share_with_under_four_bonds": 0.125}, "largest_force_left_ev_angstrom": 0.13, "quench_ps": 14.1, "structure_from_learned_potential": {"lattice_angstrom": [[11.361, 0.0, 0.0], [0.0, 11.361, 0.0], [0.0, 0.0, 32.092]], "sites_fractional": [["Ge", 0.955, 0.9649, 0.4428], ["Ge", 0.251, 0.2748, 0.4427], ["Ge", 0.977, 0.4963, 0.4395], ["Ge", 0.2948, 0.7596, 0.4598], ["Ge", 0.4734, 0.0089, 0.4495], ["Ge", 0.7619, 0.2742, 0.4372], ["Ge", 0.4615, 0.476, 0.4446], ["Ge", 0.7772, 0.8225, 0.4401], ["Ge", 0.1246, 0.3881, 0.3956], ["Ge", 0.3598, 0.1274, 0.3996], ["Ge", 0.1308, 0.8651, 0.408], ["Ge", 0.3758, 0.6366, 0.4013], ["Ge", 0.6098, 0.3783, 0.3969], ["Ge", 0.8792, 0.1265, 0.3984], ["Ge", 0.6158, 0.9009, 0.3985], ["Ge", 0.8627, 0.645, 0.4012], ["Ge", 0.0032, 0.253, 0.3542], ["Ge", 0.2407, 0.9946, 0.357], ["Ge", 0.0043, 0.753, 0.3569], ["Ge", 0.2547, 0.5105, 0.3541], ["Ge", 0.4941, 0.2448, 0.3544], ["Ge", 0.7511, 0.0075, 0.3531], ["Ge", 0.5054, 0.7546, 0.3559], ["Ge", 0.7461, 0.5046, 0.356], ["Ge", 0.125, 0.125, 0.3098], ["Ge", 0.375, 0.375, 0.3098], ["Ge", 0.125, 0.625, 0.3098], ["Ge", 0.375, 0.875, 0.3098], ["Ge", 0.625, 0.125, 0.3098], ["Ge", 0.875, 0.375, 0.3098], ["Ge", 0.625, 0.625, 0.3098], ["Ge", 0.875, 0.875, 0.3098], ["Ge", 0.0, 0.0, 0.2655], ["Ge", 0.25, 0.25, 0.2655], ["Ge", 0.0, 0.5, 0.2655], ["Ge", 0.25, 0.75, 0.2655], ["Ge", 0.5, 0.0, 0.2655], ["Ge", 0.75, 0.25, 0.2655], ["Ge", 0.5, 0.5, 0.2655], ["Ge", 0.75, 0.75, 0.2655], ["Ge", 0.125, 0.375, 0.2213], ["Ge", 0.375, 0.125, 0.2213], ["Ge", 0.125, 0.875, 0.2213], ["Ge", 0.375, 0.625, 0.2213], ["Ge", 0.625, 0.375, 0.2213], ["Ge", 0.875, 0.125, 0.2213], ["Ge", 0.625, 0.875, 0.2213], ["Ge", 0.875, 0.625, 0.2213], ["Ge", 0.0, 0.25, 0.177], ["Ge", 0.25, 0.0, 0.177], ["Ge", 0.0, 0.75, 0.177], ["Ge", 0.25, 0.5, 0.177], ["Ge", 0.5, 0.25, 0.177], ["Ge", 0.75, 0.0, 0.177], ["Ge", 0.5, 0.75, 0.177], ["Ge", 0.75, 0.5, 0.177], ["Ge", 0.125, 0.125, 0.1328], ["Ge", 0.375, 0.375, 0.1328], ["Ge", 0.125, 0.625, 0.1328], ["Ge", 0.375, 0.875, 0.1328], ["Ge", 0.625, 0.125, 0.1328], ["Ge", 0.875, 0.375, 0.1328], ["Ge", 0.625, 0.625, 0.1328], ["Ge", 0.875, 0.875, 0.1328], ["Ge", 0.0027, 0.9959, 0.0883], ["Ge", 0.255, 0.2449, 0.0892], ["Ge", 0.0029, 0.5019, 0.0884], ["Ge", 0.2497, 0.7482, 0.086], ["Ge", 0.51, 0.9933, 0.0872], ["Ge", 0.7529, 0.2429, 0.0885], ["Ge", 0.5005, 0.5026, 0.0876], ["Ge", 0.7473, 0.749, 0.0855], ["Ge", 0.1333, 0.3752, 0.0475], ["Ge", 0.384, 0.1208, 0.0457], ["Ge", 0.1279, 0.8785, 0.0411], ["Ge", 0.3854, 0.6327, 0.0409], ["Ge", 0.6327, 0.3765, 0.0462], ["Ge", 0.8638, 0.1023, 0.0446], ["Ge", 0.6313, 0.8758, 0.0371], ["Ge", 0.883, 0.6284, 0.0422], ["Ge", 0.9931, 0.2457, 0.0119], ["Ge", 0.283, 0.9798, 0.9994], ["Ge", 0.984, 0.7727, 0.9953], ["Ge", 0.2729, 0.4832, 0.0011], ["Ge", 0.4885, 0.2716, 0.0036], ["Ge", 0.7629, 0.9855, 0.9866], ["Ge", 0.4818, 0.7733, 0.9904], ["Ge", 0.7883, 0.4663, 0.0028], ["O", 0.5385, 0.7859, 0.8532], ["O", 0.3534, 0.5365, 0.8346], ["O", 0.918, 0.9217, 0.8544], ["Mg", 0.9976, 0.6447, 0.5956], ["O", 0.009, 0.5143, 0.4933], ["Lu", 0.4841, 0.5292, 0.6543], ["O", 0.446, 0.9608, 0.5722], ["O", 0.8983, 0.5011, 0.5858], ["O", 0.5052, 0.0236, 0.9089], ["Lu", 0.2545, 0.8563, 0.7536], ["Mg", 0.2347, 0.0499, 0.692], ["O", 0.8641, 0.9816, 0.7563], ["O", 0.0641, 0.2003, 0.9654], ["Lu", 0.5977, 0.3621, 0.7234], ["O", 0.9842, 0.0496, 0.5836], ["Lu", 0.9933, 0.9126, 0.7132], ["O", 0.1031, 0.596, 0.8573], ["N", 0.3581, 0.3713, 0.4702], ["O", 0.959, 0.0046, 0.4963], ["Mg", 0.2579, 0.1682, 0.8527], ["O", 0.1411, 0.2626, 0.4811], ["O", 0.2557, 0.0572, 0.9523], ["O", 0.6416, 0.599, 0.6163], ["Mg", 0.955, 0.1323, 0.665], ["O", 0.5934, 0.2677, 0.8705], ["O", 0.8265, 0.1886, 0.8057], ["O", 0.2219, 0.128, 0.55], ["O", 0.8564, 0.1739, 0.9082], ["Mg", 0.1196, 0.7587, 0.5356], ["Lu", 0.0985, 0.9612, 0.8443], ["Mg", 0.8024, 0.9671, 0.8149], ["Mg", 0.9621, 0.6374, 0.6843], ["O", 0.8912, 0.3499, 0.9887], ["Mg", 0.39, 0.2503, 0.7727], ["N", 0.3885, 0.741, 0.7757], ["Lu", 0.1874, 0.4443, 0.8211], ["Lu", 0.1071, 0.2209, 0.757], ["O", 0.8576, 0.3962, 0.4519], ["O", 0.25, 0.2666, 0.8039], ["O", 0.5407, 0.699, 0.947], ["O", 0.0891, 0.9179, 0.9086], ["O", 0.9406, 0.2715, 0.5438], ["Mg", 0.6756, 0.9951, 0.638], ["O", 0.5365, 0.7428, 0.5516], ["O", 0.1508, 0.329, 0.7051], ["Mg", 0.8606, 0.1765, 0.5856], ["Mg", 0.0144, 0.0831, 0.9223], ["O", 0.7998, 0.6715, 0.8886], ["O", 0.1409, 0.8087, 0.8078], ["N", 0.244, 0.6647, 0.5001], ["O", 0.855, 0.5035, 0.6881], ["Mg", 0.6312, 0.7691, 0.6032], ["Mg", 0.5573, 0.7823, 0.7866], ["O", 0.938, 0.2752, 0.6326], ["Mg", 0.8566, 0.3419, 0.925], ["Lu", 0.6305, 0.1881, 0.8084], ["O", 0.4719, 0.0902, 0.7949], ["Mg", 0.587, 0.2363, 0.6239], ["Lu", 0.9246, 0.8172, 0.908], ["Mg", 0.7548, 0.8603, 0.7392], ["O", 0.3468, 0.6481, 0.6792], ["O", 0.1729, 0.6745, 0.5897], ["N", 0.1804, 0.4012, 0.568], ["Lu", 0.5512, 0.3012, 0.5113], ["O", 0.3988, 0.4071, 0.724], ["O", 0.2087, 0.498, 0.9504], ["O", 0.6979, 0.1305, 0.5948], ["O", 0.5315, 0.2316, 0.9523], ["Lu", 0.2308, 0.5061, 0.7058], ["O", 0.7243, 0.8333, 0.4926], ["Lu", 0.8394, 0.4116, 0.5245], ["Lu", 0.4347, 0.5549, 0.7734], ["O", 0.9608, 0.7809, 0.5573], ["Mg", 0.8696, 0.3712, 0.7942], ["Mg", 0.9413, 0.2359, 0.8536], ["O", 0.8366, 0.9912, 0.6681], ["O", 0.2905, 0.9971, 0.8594], ["O", 0.5503, 0.5132, 0.8923], ["Mg", 0.1688, 0.6376, 0.9147], ["Mg", 0.4779, 0.3559, 0.9072], ["Mg", 0.452, 0.6651, 0.8874], ["Mg", 0.1805, 0.7368, 0.6538], ["O", 0.089, 0.1479, 0.87], ["O", 0.277, 0.8677, 0.6282], ["O", 0.1343, 0.0225, 0.7488], ["Lu", 0.1596, 0.3221, 0.9276], ["N", 0.356, 0.8568, 0.9744], ["Mg", 0.2666, 0.6941, 0.8297], ["Mg", 0.4659, 0.7852, 0.6981], ["Mg", 0.8495, 0.8862, 0.5304], ["N", 0.1836, 0.5542, 0.7683], ["O", 0.7338, 0.4091, 0.7646], ["Mg", 0.3942, 0.1319, 0.9296], ["Lu", 0.7541, 0.5877, 0.7483], ["O", 0.8967, 0.5653, 0.7995], ["Lu", 0.9253, 0.5375, 0.8651], ["Lu", 0.3018, 0.2643, 0.588], ["Lu", 0.9149, 0.8996, 0.6147], ["O", 0.5814, 0.5662, 0.7177], ["O", 0.4836, 0.2433, 0.5705], ["O", 0.3429, 0.1617, 0.7239], ["O", 0.1213, 0.7691, 0.7187], ["Lu", 0.0403, 0.6751, 0.777], ["O", 0.3746, 0.3696, 0.9835], ["Mg", 0.4238, 0.9673, 0.6359], ["O", 0.6468, 0.1769, 0.7389], ["O", 0.5861, 0.8748, 0.7336], ["Mg", 0.6671, 0.6017, 0.9255], ["O", 0.7485, 0.8877, 0.5869], ["O", 0.0101, 0.3888, 0.8989], ["Lu", 0.4808, 0.9635, 0.8492], ["O", 0.1018, 0.549, 0.6599], ["O", 0.6662, 0.0345, 0.8465], ["N", 0.5155, 0.0811, 0.4973], ["O", 0.6171, 0.604, 0.8025], ["O", 0.0783, 0.0085, 0.6638], ["O", 0.3218, 0.2676, 0.8984], ["N", 0.8791, 0.8785, 0.9708], ["Mg", 0.2687, 0.8989, 0.9152], ["O", 0.7299, 0.8146, 0.7966], ["Lu", 0.1706, 0.0081, 0.5992], ["Lu", 0.1913, 0.4654, 0.5074], ["O", 0.9441, 0.2223, 0.7185], ["Lu", 0.5041, 0.0481, 0.7239], ["O", 0.6184, 0.3772, 0.6561], ["O", 0.3584, 0.9295, 0.7036], ["O", 0.2931, 0.7366, 0.8908], ["Lu", 0.6667, 0.1228, 0.9056], ["O", 0.0286, 0.3322, 0.8059], ["Mg", 0.7625, 0.4792, 0.6316], ["Mg", 0.017, 0.3693, 0.5891], ["O", 0.7216, 0.256, 0.4895], ["O", 0.9931, 0.7593, 0.6453], ["O", 0.5514, 0.8494, 0.6472], ["O", 0.5445, 0.4956, 0.491], ["O", 0.5217, 0.3511, 0.7916], ["O", 0.0321, 0.6986, 0.948], ["N", 0.397, 0.88, 0.4751], ["Mg", 0.242, 0.5216, 0.608], ["Mg", 0.3354, 0.0067, 0.5256], ["O", 0.218, 0.8922, 0.546], ["O", 0.7577, 0.4782, 0.9493], ["O", 0.6701, 0.4061, 0.5527], ["Lu", 0.3454, 0.7699, 0.5749], ["Lu", 0.5561, 0.5615, 0.5563], ["Mg", 0.5607, 0.0832, 0.56], ["Mg", 0.3104, 0.2779, 0.6825], ["Mg", 0.6962, 0.7214, 0.8432], ["Lu", 0.6308, 0.4418, 0.8369], ["O", 0.8082, 0.3946, 0.856], ["O", 0.5368, 0.0946, 0.6582], ["O", 0.2745, 0.1387, 0.6381], ["O", 0.8835, 0.7351, 0.729], ["Mg", 0.9776, 0.37, 0.684], ["O", 0.404, 0.5781, 0.5919], ["Mg", 0.0584, 0.1511, 0.5226], ["Mg", 0.8177, 0.1432, 0.7457], ["Mg", 0.5568, 0.8663, 0.5129], ["O", 0.337, 0.3986, 0.6413]]}, "structure_after_r2scan": {"lattice_angstrom": [[11.361, 0.0, 0.0], [0.0, 11.361, 0.0], [0.0, 0.0, 32.092]], "sites_fractional": [["Ge", 0.9586, 0.9615, 0.4426], ["Ge", 0.2549, 0.2702, 0.4426], ["Ge", 0.9794, 0.4928, 0.4402], ["Ge", 0.3032, 0.7554, 0.4613], ["Ge", 0.4797, 0.0062, 0.4493], ["Ge", 0.7652, 0.2713, 0.4376], ["Ge", 0.4643, 0.4718, 0.4456], ["Ge", 0.7805, 0.822, 0.441], ["Ge", 0.1264, 0.3852, 0.3959], ["Ge", 0.3631, 0.123, 0.3992], ["Ge", 0.1336, 0.8637, 0.4059], ["Ge", 0.379, 0.6324, 0.4002], ["Ge", 0.6132, 0.3767, 0.3964], ["Ge", 0.882, 0.1248, 0.3979], ["Ge", 0.619, 0.897, 0.3986], ["Ge", 0.8654, 0.6428, 0.402], ["Ge", 0.0037, 0.253, 0.3542], ["Ge", 0.2423, 0.9937, 0.3562], ["Ge", 0.0041, 0.7518, 0.3566], ["Ge", 0.2545, 0.5086, 0.3542], ["Ge", 0.4941, 0.2448, 0.3545], ["Ge", 0.7516, 0.0065, 0.3532], ["Ge", 0.5059, 0.7552, 0.3556], ["Ge", 0.748, 0.5052, 0.3563], ["Ge", 0.125, 0.125, 0.3098], ["Ge", 0.375, 0.375, 0.3098], ["Ge", 0.125, 0.625, 0.3098], ["Ge", 0.375, 0.875, 0.3098], ["Ge", 0.625, 0.125, 0.3098], ["Ge", 0.875, 0.375, 0.3098], ["Ge", 0.625, 0.625, 0.3098], ["Ge", 0.875, 0.875, 0.3098], ["Ge", 0.0, 0.0, 0.2655], ["Ge", 0.25, 0.25, 0.2655], ["Ge", 0.0, 0.5, 0.2655], ["Ge", 0.25, 0.75, 0.2655], ["Ge", 0.5, 0.0, 0.2655], ["Ge", 0.75, 0.25, 0.2655], ["Ge", 0.5, 0.5, 0.2655], ["Ge", 0.75, 0.75, 0.2655], ["Ge", 0.125, 0.375, 0.2213], ["Ge", 0.375, 0.125, 0.2213], ["Ge", 0.125, 0.875, 0.2213], ["Ge", 0.375, 0.625, 0.2213], ["Ge", 0.625, 0.375, 0.2213], ["Ge", 0.875, 0.125, 0.2213], ["Ge", 0.625, 0.875, 0.2213], ["Ge", 0.875, 0.625, 0.2213], ["Ge", 0.0, 0.25, 0.177], ["Ge", 0.25, 0.0, 0.177], ["Ge", 0.0, 0.75, 0.177], ["Ge", 0.25, 0.5, 0.177], ["Ge", 0.5, 0.25, 0.177], ["Ge", 0.75, 0.0, 0.177], ["Ge", 0.5, 0.75, 0.177], ["Ge", 0.75, 0.5, 0.177], ["Ge", 0.125, 0.125, 0.1328], ["Ge", 0.375, 0.375, 0.1328], ["Ge", 0.125, 0.625, 0.1328], ["Ge", 0.375, 0.875, 0.1328], ["Ge", 0.625, 0.125, 0.1328], ["Ge", 0.875, 0.375, 0.1328], ["Ge", 0.625, 0.625, 0.1328], ["Ge", 0.875, 0.875, 0.1328], ["Ge", 0.004, 0.9938, 0.0886], ["Ge", 0.2561, 0.2435, 0.0897], ["Ge", 0.0041, 0.4991, 0.0891], ["Ge", 0.2513, 0.7476, 0.0867], ["Ge", 0.5095, 0.9925, 0.0876], ["Ge", 0.7536, 0.2421, 0.0886], ["Ge", 0.5035, 0.5002, 0.0883], ["Ge", 0.7481, 0.7463, 0.086], ["Ge", 0.132, 0.3711, 0.0478], ["Ge", 0.3811, 0.1164, 0.0454], ["Ge", 0.1267, 0.8731, 0.0411], ["Ge", 0.3881, 0.6314, 0.0425], ["Ge", 0.6312, 0.3725, 0.0454], ["Ge", 0.8622, 0.0976, 0.0454], ["Ge", 0.6293, 0.8722, 0.0382], ["Ge", 0.8821, 0.6225, 0.0428], ["Ge", 0.9936, 0.2393, 0.0131], ["Ge", 0.2807, 0.9735, 0.9994], ["Ge", 0.9814, 0.7655, 0.9964], ["Ge", 0.2753, 0.4819, 0.0047], ["Ge", 0.4867, 0.2664, 0.0036], ["Ge", 0.7625, 0.98, 0.9877], ["Ge", 0.4816, 0.7672, 0.9902], ["Ge", 0.79, 0.4599, 0.0029], ["O", 0.5354, 0.7746, 0.8504], ["O", 0.3531, 0.5215, 0.8406], ["O", 0.915, 0.8907, 0.8517], ["Mg", 0.0035, 0.6346, 0.5945], ["O", 0.0119, 0.5089, 0.4938], ["Lu", 0.4898, 0.5167, 0.656], ["O", 0.4591, 0.9513, 0.5686], ["O", 0.9035, 0.4904, 0.5863], ["O", 0.5052, 0.0164, 0.9084], ["Lu", 0.2582, 0.8451, 0.7554], ["Mg", 0.2372, 0.0364, 0.6918], ["O", 0.862, 0.967, 0.7569], ["O", 0.0635, 0.1958, 0.9661], ["Lu", 0.6058, 0.3545, 0.7251], ["O", 0.9852, 0.035, 0.5827], ["Lu", 0.9981, 0.9008, 0.7148], ["O", 0.1074, 0.588, 0.8596], ["N", 0.3624, 0.366, 0.4697], ["O", 0.9678, 0.0005, 0.4955], ["Mg", 0.2491, 0.1559, 0.8557], ["O", 0.146, 0.2588, 0.4814], ["O", 0.2522, 0.0494, 0.9517], ["O", 0.6467, 0.5894, 0.6174], ["Mg", 0.9553, 0.117, 0.6655], ["O", 0.5989, 0.2543, 0.8701], ["O", 0.8272, 0.1862, 0.8052], ["O", 0.2261, 0.119, 0.5504], ["O", 0.8591, 0.1627, 0.909], ["Mg", 0.1257, 0.7511, 0.5353], ["Lu", 0.0929, 0.9459, 0.844], ["Mg", 0.7981, 0.9351, 0.8132], ["Mg", 0.9684, 0.6227, 0.6837], ["O", 0.8908, 0.3422, 0.9897], ["Mg", 0.3946, 0.2279, 0.7764], ["N", 0.381, 0.7184, 0.7822], ["Lu", 0.1876, 0.4285, 0.8258], ["Lu", 0.1175, 0.2082, 0.7579], ["O", 0.8597, 0.3934, 0.4517], ["O", 0.2552, 0.2543, 0.8066], ["O", 0.5403, 0.6892, 0.9478], ["O", 0.0848, 0.9076, 0.9091], ["O", 0.9453, 0.2627, 0.5441], ["Mg", 0.6785, 0.9859, 0.6371], ["O", 0.5427, 0.73, 0.5511], ["O", 0.1571, 0.3249, 0.7075], ["Mg", 0.8663, 0.1655, 0.5855], ["Mg", 0.0209, 0.0771, 0.9226], ["O", 0.7968, 0.6618, 0.8888], ["O", 0.1401, 0.7948, 0.8077], ["N", 0.2505, 0.6561, 0.4993], ["O", 0.8642, 0.4877, 0.6891], ["Mg", 0.638, 0.7591, 0.6025], ["Mg", 0.5557, 0.7638, 0.7828], ["O", 0.9448, 0.2607, 0.6331], ["Mg", 0.8659, 0.3321, 0.9251], ["Lu", 0.6358, 0.1709, 0.8082], ["O", 0.4771, 0.072, 0.7939], ["Mg", 0.5931, 0.229, 0.6243], ["Lu", 0.9201, 0.8077, 0.9098], ["Mg", 0.7548, 0.85, 0.7334], ["O", 0.3541, 0.6422, 0.6789], ["O", 0.1789, 0.6645, 0.5883], ["N", 0.1845, 0.3906, 0.5682], ["Lu", 0.5546, 0.2947, 0.5108], ["O", 0.4072, 0.4029, 0.7228], ["O", 0.2146, 0.5027, 0.954], ["O", 0.7034, 0.1223, 0.5948], ["O", 0.5291, 0.2267, 0.952], ["Lu", 0.2393, 0.5013, 0.7072], ["O", 0.7291, 0.8366, 0.4932], ["Lu", 0.8445, 0.404, 0.5256], ["Lu", 0.438, 0.53, 0.7787], ["O", 0.967, 0.7729, 0.5566], ["Mg", 0.8779, 0.3659, 0.7945], ["Mg", 0.9383, 0.2213, 0.8526], ["O", 0.8361, 0.9731, 0.6699], ["O", 0.2884, 0.9852, 0.8591], ["O", 0.5562, 0.5002, 0.8919], ["Mg", 0.1689, 0.6344, 0.9171], ["Mg", 0.4791, 0.3446, 0.9046], ["Mg", 0.448, 0.6458, 0.8841], ["Mg", 0.1859, 0.7274, 0.654], ["O", 0.0805, 0.1283, 0.8663], ["O", 0.2843, 0.8596, 0.6277], ["O", 0.1366, 0.0072, 0.7501], ["Lu", 0.1699, 0.3249, 0.9347], ["N", 0.3558, 0.8517, 0.9746], ["Mg", 0.2573, 0.6781, 0.8328], ["Mg", 0.4678, 0.7801, 0.692], ["Mg", 0.8582, 0.8849, 0.5315], ["N", 0.1918, 0.5421, 0.7717], ["O", 0.7368, 0.4043, 0.7681], ["Mg", 0.3946, 0.1225, 0.9309], ["Lu", 0.7558, 0.5861, 0.7522], ["O", 0.9026, 0.5553, 0.802], ["Lu", 0.9301, 0.5319, 0.8679], ["Lu", 0.3082, 0.2542, 0.589], ["Lu", 0.9182, 0.8863, 0.6157], ["O", 0.589, 0.5601, 0.7197], ["O", 0.489, 0.2355, 0.5702], ["O", 0.3409, 0.151, 0.7254], ["O", 0.1289, 0.7558, 0.7194], ["Lu", 0.0421, 0.6641, 0.7766], ["O", 0.3687, 0.3625, 0.9854], ["Mg", 0.4278, 0.9667, 0.6326], ["O", 0.6515, 0.1669, 0.739], ["O", 0.5832, 0.8628, 0.7318], ["Mg", 0.6664, 0.5926, 0.926], ["O", 0.7531, 0.8792, 0.5863], ["O", 0.0254, 0.3836, 0.9017], ["Lu", 0.4791, 0.9519, 0.8492], ["O", 0.1137, 0.5414, 0.66], ["O", 0.6707, 0.0168, 0.8464], ["N", 0.5162, 0.0863, 0.4958], ["O", 0.6131, 0.5866, 0.8055], ["O", 0.0794, 0.9934, 0.6633], ["O", 0.3183, 0.2593, 0.9], ["N", 0.8751, 0.8703, 0.9726], ["Mg", 0.2665, 0.8901, 0.9148], ["O", 0.7305, 0.782, 0.7906], ["Lu", 0.173, 0.9967, 0.5989], ["Lu", 0.1933, 0.4547, 0.5078], ["O", 0.9544, 0.2033, 0.7191], ["Lu", 0.5064, 0.0385, 0.7232], ["O", 0.6261, 0.3676, 0.6576], ["O", 0.3605, 0.9178, 0.7053], ["O", 0.2942, 0.7281, 0.8921], ["Lu", 0.6695, 0.1104, 0.9056], ["O", 0.0347, 0.3207, 0.8055], ["Mg", 0.7686, 0.47, 0.6339], ["Mg", 0.0212, 0.3589, 0.5904], ["O", 0.7271, 0.2489, 0.4894], ["O", 0.9984, 0.7452, 0.6446], ["O", 0.5537, 0.8453, 0.6438], ["O", 0.5485, 0.4912, 0.4912], ["O", 0.5241, 0.3374, 0.7929], ["O", 0.0274, 0.69, 0.9491], ["N", 0.4053, 0.8756, 0.4746], ["Mg", 0.246, 0.5115, 0.6091], ["Mg", 0.3403, 0.0011, 0.5254], ["O", 0.2272, 0.8822, 0.5453], ["O", 0.7636, 0.4726, 0.9492], ["O", 0.6746, 0.3955, 0.5524], ["Lu", 0.3525, 0.7586, 0.5757], ["Lu", 0.5605, 0.5497, 0.5579], ["Mg", 0.5686, 0.0791, 0.5588], ["Mg", 0.3164, 0.2706, 0.6845], ["Mg", 0.6933, 0.7077, 0.8426], ["Lu", 0.6445, 0.424, 0.8381], ["O", 0.8222, 0.382, 0.8593], ["O", 0.5401, 0.087, 0.6578], ["O", 0.2818, 0.1228, 0.6379], ["O", 0.8917, 0.7228, 0.7286], ["Mg", 0.9842, 0.3539, 0.6854], ["O", 0.4082, 0.5686, 0.5931], ["Mg", 0.0652, 0.1463, 0.5228], ["Mg", 0.8241, 0.1316, 0.747], ["Mg", 0.5602, 0.8601, 0.5155], ["O", 0.3435, 0.386, 0.6414]]}, "definitions": "The barrier for holes is the channel's valence edge less the insulator's, and that for electrons is the insulator's conduction edge less the channel's. By our own rule, the glass's valence edge passes over one filled level for every 20 anions, which in oxides usually puts it 0.2 to 0.7 eV under the highest, and with nitrogen can put it further. Its conduction edge passes over up to as many empty levels that are spread over fewer than ten atoms.", "run_times": ["r²SCAN and HSE06 on the channel's crystal in our DFT code (8 atoms): 44 s on 16 vCPUs (Intel Xeon).", "melt, quench and vibrations of the glass with PET-MAD, 6 runs (118 atoms): 1,874 to 3,359 s each on 4 vCPUs (AMD EPYC, Intel Xeon).", "r²SCAN relaxation of the glass in our DFT code, 6 runs (118 atoms): 185 to 870 s each on 16 vCPUs (AMD EPYC, Intel Xeon).", "levels of the glass in our DFT code, once with HSE06 and twice with dielectric-dependent PBE0, 6 runs (118 atoms): 615 to 1,138 s each on 16 vCPUs (AMD EPYC, Intel Xeon).", "melt and quench of the insulator on the channel with PET-MAD, 10 runs (247 atoms): 731 to 3,007 s each on 16 vCPUs (AMD EPYC, Intel Xeon).", "r²SCAN relaxation of the stack in our DFT code, 10 runs (247 atoms): 397 to 1,429 s each on 16 vCPUs (AMD EPYC, Intel Xeon)."]}